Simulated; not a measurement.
{"formula": "KScF4", "space_group": "C2/m", "property": "Seebeck coefficient against doping and temperature", "of": {"carriers": "holes"}, "method": {"name": "Boltzmann equation at a constant relaxation time, on HSE06's bands with spin–orbit coupling, as our own script fitted them to its levels and r²SCAN's", "program": "The DFT code and BoltzTraP2 26.3.1", "known_error": "In our only tests with gaps over 1 eV in r²SCAN, on three oxides and TiCoSb, whose gaps reach 2.2 eV, it fell short of all 14 measured coefficients, typically by a third. Our checks add no k-points between the lines that a note describes, so a value can occasionally be off by several times what they show, above all where many bands cross near an edge, as in a supercell."}, "notes": ["Each mass is that of one parabolic band with as many holes and the same conductivity or Seebeck coefficient.", "The values without an axis are for grains of all orientations side by side. In so low a symmetry the axes are the conductivity's principal ones, which are found anew at each doping and temperature.", "While one sign of carrier conducts, the coefficient depends on how the relaxation time changes with energy, and not on its length. The second set of values has scattering in proportion to the density of states, which in doped crystals missed measurements by more, nearly always falling short, and sometimes had the wrong sign.", "Doping only moves the Fermi level in the static crystal's bands, which is crude at 10²¹ per cm³. Phonon drag and polarons are left out, and whether the crystal can be so doped or so heated isn't calculated.", "The remaining notes are on the crystal's structure and ground state.", "The gap of a halide in r²SCAN is typically 25 to 35% too narrow, by our tests."], "caution": "Some of these results are doubtful; see the notes after them.", "structure": {"cell": {"a": 15.524, "b": 4.08, "c": 13.325, "beta": 108.08}, "sites": [["K", "4i", 0.2446, 0, 0.1357], ["K", "4i", 0.3623, 0, 0.6357], ["Sc", "4i", 0.0268, 0, 0.8603], ["Sc", "4i", 0.1215, 0, 0.6144], ["F", "2a", 0, 0, 0], ["F", "2c", 0, 0, 0.5], ["F", "4i", 0.0449, 0, 0.7158], ["F", "4i", 0.1041, 0, 0.2175], ["F", "4i", 0.1606, 0, 0.929], ["F", "4i", 0.1794, 0, 0.504], ["F", "4i", 0.2344, 0, 0.7326], ["F", "4i", 0.3813, 0, 0.3815], ["F", "4i", 0.4715, 0, 0.1441]], "relaxed_in": "r²SCAN", "starting_structure": "a measured one from the Crystallography Open Database"}, "values": {"net_doping_per_cm3": [1e+18, 1e+19, 1e+20, 1e+21], "seebeck_coefficient_microvolt_per_K": {"300 K": [813, 614, 416, 215], "600 K": [859, 660, 462, 263], "900 K": [890, 692, 493, 295]}, "seebeck_coefficient_with_scattering_by_density_of_states_microvolt_per_K": {"300 K": [811, 613, 414, 214], "600 K": [851, 652, 454, 254], "900 K": [881, 682, 484, 285]}, "seebeck_coefficient_by_axis_microvolt_per_K": {"best conducting": {"300 K": [823, 625, 426, 226], "600 K": [864, 666, 467, 268], "900 K": [894, 695, 497, 298]}, "second": {"300 K": [799, 600, 402, 200], "600 K": [845, 646, 448, 249], "900 K": [877, 678, 480, 281]}, "third": {"300 K": [null, null, null, null], "600 K": [null, null, null, null], "900 K": [null, null, null, null]}}, "conductivity_over_relaxation_time_1e18_per_ohm_m_s": {"300 K": [0.0017, 0.017, 0.16, 1.6], "600 K": [0.0011, 0.011, 0.11, 1.0], "900 K": [0.00077, 0.0077, 0.076, 0.74]}, "conductivity_over_relaxation_time_by_axis_1e18_per_ohm_m_s": {"best conducting": {"300 K": [0.0025, 0.025, 0.25, 2.4], "600 K": [0.0018, 0.018, 0.17, 1.7], "900 K": [0.0013, 0.013, 0.13, 1.2]}, "second": {"300 K": [0.0022, 0.022, 0.22, 2.0], "600 K": [0.0013, 0.013, 0.13, 1.2], "900 K": [0.00084, 0.0084, 0.084, 0.8]}, "third": {"300 K": [null, null, null, null], "600 K": [null, null, null, null], "900 K": [null, null, null, null]}}, "fermi_level_below_the_valence_band_top_eV": {"300 K": [-0.2, -0.14, -0.08, -0.02], "600 K": [-0.44, -0.32, -0.2, -0.08], "900 K": [-0.7, -0.52, -0.34, -0.16]}, "conductivity_mass_in_electron_masses": {"300 K": [17, 17, 17, 18], "600 K": [26, 26, 26, 27], "900 K": [37, 37, 37, 38]}, "seebeck_mass_in_electron_masses": {"300 K": [12, 12, 12, 11], "600 K": [8.5, 8.5, 8.4, 8.1], "900 K": [7.2, 7.2, 7.2, 7.0]}, "highest_power_factor_over_relaxation_time_1e10_W_per_m_K2_s": {"300 K": 7.3, "600 K": 7.1, "900 K": 6.4}, "doping_at_that_power_factor_per_cm3": {"300 K": 1e+21, "600 K": 1e+21, "900 K": 1e+21}, "seebeck_coefficient_at_that_power_factor_microvolt_per_K": {"300 K": 215, "600 K": 263, "900 K": 295}, "gap_of_these_bands_eV": 8.72}, "ground_state": {"method": "r²SCAN", "program": "dft", "energy_above_hull_meV_per_atom": 11, "magnetic_order": "none"}, "notes_on_the_results": {"notes": ["The holes are so heavy that they may hop rather than move in bands, which the calculation assumes.", "The bands are r²SCAN's, corrected by a fit to HSE06's own levels at 36 k-points. Near the edges the fit misses a point that is left out of it by about 5 meV, on average.", "The bands have a gap of 8.72 eV, against a gap of 6.94 eV in r²SCAN with spin–orbit coupling.", "The sums count the calculated bands' states within 1.2 eV of the band edges, with BoltzTraP2's limit on the Fermi function's argument (fd._FD_XMAX) set to 60. For the second set, our script finds the mean squared velocity at each energy in bins of 0.005 meV, on up to eight randomly shifted k-meshes.", "BoltzTraP2 interpolated the bands from 210 k-points that symmetry leaves distinct, and misses further points near the edges by about 2 meV. The crystal's lattice planes lie up to 12.7 Å apart, so each k-point near a band edge was put on a line of 12 across the zone, at right angles to those planes. As a check, the sums were repeated with lines of half as many, and with a Fourier series that is smoother from one line to the next, each time with other random shifts. That changes the given tables of Seebeck coefficients and conductivities by 2% or less, with a coefficient's size taken as at least 86 μV/K and at most 500. Any that it changes by over 5%, or doesn't give, is null, as is an axis's coefficient wherever its conductivity is. So is any mass or power factor that rests on one, or itself changes by over 10%, or whose best doping isn't settled.", "The highest power factor is sought among the dopings of 10¹⁷ to 10²¹ per cm³ that give the coefficient the carriers' own sign, and leave the Fermi level within 0.5 eV of the gap. At 300, 600 and 900 K it is still rising at one of those limits."]}, "run_times": {"this_property": ["r²SCAN+SOC single point with band energies, 5 runs (24 atoms, 36 k-points): from 13 s (bands at 6 k-points) to 59 s (bands at 38 k-points) on 16 vCPUs, summing to 2.9 min.", "Gaussian-process model of a hybrid's correction to the bands, 3 runs: 1 to 2 s each on 4 vCPUs (Intel Xeon), summing to 5 s.", "HSE06+SOC single point with band energies, 5 runs (24 atoms, 15 k-points, bands at 6 k-points, light settings): 57 s to 2.6 min each on 32 vCPUs, summing to 11 min.", "r²SCAN+SOC single point with band energies, 2 runs (24 atoms, 36 k-points): 41 s (bands at 69 k-points) and 55 s (bands at 68 k-points) on 16 vCPUs (Intel Xeon).", "BoltzTraP2, band interpolation and Boltzmann transport, 3 runs (24 atoms, 39 bands): from 67 s (108 irreducible k-points) to 70 s (210 irreducible k-points) on 4 vCPUs, summing to 3.4 min.", "Together these used 7.1 vCPU-hours."]}}